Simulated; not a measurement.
{"formula": "Fe4CoRh3", "space_group": "P4/mmm", "property": "Bader charges", "method": {"name": "r²SCAN, with Bader's analysis of the density", "program": "our DFT code", "known_error": "In our tests on over 100 crystals, our DFT code's and VASP's mean charges of an element differed by 0.01 e in the median, and by about 0.3 e at most, in perchlorates, where our DFT code's match a calculation with all the electrons."}, "notes": ["Sites are numbered by element in the order of the structure's list, and are given only where an element's atoms differ by 0.05 e or more.", "A Bader charge is not an oxidation state: in a salt it's usually smaller, and in an alloy it also counts how the atoms share the space.", "Our own script averages the atoms' charges, and gives any maximum of the density on a bond between two like atoms of a non-metal or metalloid to those atoms.", "Electrons between the atoms, as in an electride, count as an atom's unless the density has a maximum there.", "The remaining notes are on the crystal's structure and ground state.", "r²SCAN puts the magnetic metals Cr, Fe and Co too low in energy beside many of their compounds, so one that has been made can seem unstable, most of all where that element is among its competing phases.", "r²SCAN can give a metal moments that are too large, or that the real one lacks, and can choose the wrong order."], "caution": "The crystal's structure or ground state is in some doubt; see the notes after the results.", "values": {"mean_charges_e": {"Fe": 0.56, "Co": -0.21, "Rh": -0.68}, "charges_of_unlike_sites_e": {"Fe1": 0.46, "Fe2": 0.67}, "mean_basin_volumes_Å3": {"Fe": 10.5, "Co": 12.2, "Rh": 16.4}}, "structure": {"cell": {"a": 2.952, "c": 11.85}, "sites": [["Fe", "2g", 0, 0, 0.1141], ["Fe", "2g", 0, 0, 0.3712], ["Co", "1c", 0.5, 0.5, 0], ["Rh", "1d", 0.5, 0.5, 0.5], ["Rh", "2h", 0.5, 0.5, 0.2437]], "relaxed_in": "r²SCAN", "starting_structure": "a calculated one from the Alexandria database"}, "ground_state": {"method": "r²SCAN", "program": "our DFT code", "energy_above_hull_meV_per_atom": 10, "magnetic_order": "ferromagnetic"}, "notes_on_the_results": {"notes": ["The remaining notes are on the crystal's structure and ground state.", "The ground state leaves out spin–orbit coupling, which is strong on Rh, and can change or remove the moments, and with them the order and any gap."]}, "run_times": {"this_property": ["Our DFT code, r²SCAN single point with Bader charges (8 atoms, 864 k-points, spin-polarised): 2.3 min on 4 vCPUs (Intel Xeon)."]}}